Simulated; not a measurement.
{"formula": "La2RhIn8", "space_group": "P4/mmm", "property": "surface energy and work function", "of": {"face": "(1 1 3)", "termination": "2 In, with LaIn at 0.17 Å beneath it as cut"}, "method": {"name": "r²SCAN on a slab", "program": "dft", "known_error": "In our r²SCAN tests, work functions were 0.2 eV too low on average and up to 0.7 (37 faces of 16 crystals), and five elements' mean surface energies within 21% of measurement; compounds' are untested."}, "notes": ["The surface stress is rough: in our test on one face of a metal, it went from 0.8 to 1.9 N/m with the mesh and the thickness.", "The cut breaks 15.0 In–In (2.93 to 3.38 Å), 11.3 La–In (3.32 to 3.38 Å) and 3.8 Rh–In (2.78 Å) bonds per nm², for the two new faces together.", "The slab is bare and stoichiometric. A learned potential (PET-OMat) chose its cut and starting positions, from which r²SCAN relaxed it. A reconstruction may have been missed, and no other thickness was tried."], "structure": {"cell": {"a": 4.72, "c": 12.443}, "sites": [["La", "2g", 0, 0, 0.3055], ["Rh", "1a", 0, 0, 0], ["In", "2e", 0, 0.5, 0.5], ["In", "2h", 0.5, 0.5, 0.3055], ["In", "4i", 0, 0.5, 0.1177]], "relaxed_in": "r²SCAN", "starting_structure": "a measured one from the Crystallography Open Database", "slab": {"atoms": 44, "thickness_A": 10.4, "surface_cell": {"a": 6.68, "b": 16.32, "gamma": 78.2}}}, "values": {"surface_energy_J_per_m2": 0.84, "work_function_eV": 3.75, "tensile_surface_stress_averaged_over_directions_N_per_m": 0.9, "outer_atoms_move_out_from_slab_middle_A": {"In": -0.09}}, "ground_state": {"method": "r²SCAN", "program": "dft", "energy_above_hull_meV_per_atom": 1, "magnetic_order": "none"}, "run_times": {"this_property": ["The learned potential PET-OMat, first guess at the structure, which DFT may not use (11 atoms): 10 s on 4 vCPUs (AMD EPYC).", "The learned potential PET-OMat, screening and relaxations of candidate slabs, 3 runs (at most 112 atoms): from 27 s (1 face) to 3.9 min (13 faces) on 16 vCPUs (AMD EPYC), summing to 4.8 min.", "r²SCAN relaxation in a fixed cell, 3 runs (cell with vacuum): from 19 s (11 atoms, 64 k-points, 5 steps) to 90 s (44 atoms, 18 k-points, 6 steps) on 16 vCPUs (AMD EPYC), summing to 2.7 min.", "r²SCAN single point, 5 runs: from 14 s (11 atoms, 864 k-points) to 84 s (44 atoms, 36 k-points, cell with vacuum) on 16 vCPUs (AMD EPYC), summing to 3.9 min.", "r²SCAN single point (11 atoms, 144 k-points, cell with vacuum): 22 s on 4 vCPUs (AMD EPYC).", "Together these used 3.1 vCPU-hours.", "These runs were for 3 cuts of its faces together."]}}